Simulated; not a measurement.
{"formula": "RbOH", "space_group": "Cmc2_1", "property": "lattice thermal conductivity", "of": {"temperature_K": 300}, "method": {"name": "the phonons' Boltzmann equation with three-phonon, four-phonon and isotope scattering, and wave-like tunnelling between branches, on forces from r²SCAN", "program": "The DFT code, phono3py 4.13 and FourPhonon 1.3, with our own scripts for the force constants", "known_error": "In our tests near 300 K, some in PBEsol, crystals that were too anharmonic for this method or had imaginary modes came out at 0.3 to 4 times the measured value."}, "notes": ["The crystal is taken as perfectly ordered, and any mixing of its elements on one kind of site, as in a solid solution, would usually lower the conductivity, and greatly if their masses differ widely.", "Wavevectors q are in the reciprocal axes of the conventional cell. After ≡ comes the shortest equivalent one.", "The remaining notes are on the crystal's structure and ground state.", "The gap in r²SCAN is typically 20 to 30% too narrow, by our tests."], "caution": "Some of these results are doubtful; see the notes after them.", "values": {"conductivity_W_per_m_K": null}, "structure": {"cell": {"a": 4.121, "b": 10.845, "c": 4.217}, "sites": [["Rb", "4a", 0, 0.1381, 0], ["O", "4a", 0, 0.3995, 0.0232], ["H", "4a", 0, 0.4656, 0.8678]], "relaxed_in": "r²SCAN", "starting_structure": "a calculated one from the Materials Project"}, "ground_state": {"method": "r²SCAN", "program": "dft", "energy_above_hull_meV_per_atom": 0, "magnetic_order": "none"}, "notes_on_the_results": {"notes": ["The conductivity isn't settled, since in displacements as large as thermal motion's at 300 K the cubic forces are 30.9% of the harmonic ones, and we trust force constants of the lattice at rest only up to 30%. The fitted force constants give no imaginary phonon.", "The calculation gives its phonons a mean width of 19.4% of their frequencies, counting none as over 100%, which is too wide for the method, whose limit is 8%. That width may be the method's error, since the crystal has stiff bonds, with phonons up to 3606 cm⁻¹, and where such bonds swing, as in a molecular ion, this method can overstate four-phonon scattering. Without four-phonon scattering, whose calculated rates are unsure once they are so high, the mean width would be 7.4%. The solution itself came to 1.43 W/(m K), as a mean over directions. That and the figures below may be far off, and count as no values. In our tests, crystals that were too anharmonic mostly came out at 0.4 to 0.9 times their measured conductivities, but CuI at 4 times. The force constants were fitted to the forces in 244 randomly displaced supercells, with Born charges found by perturbation theory with r²SCAN.", "By direction, the solution came to 1.01 W/(m K) along a, 1.50 along b and 1.76 along c.", "The heat capacity is 1.87 MJ/(m³ K). In displacements as large as classical thermal motion's, the cubic forces are 31% of the harmonic ones. The strongest bonds set that figure, which says little of a loosely held atom. Over all the modes, most of which carry little heat, the phonons' widths are on average 19.4% of their frequencies, and would be 7.4% without four-phonon scattering. Four-phonon collisions make 35% of the scattering of those that carry the heat.", "Half of the heat is carried by phonons below 40 cm⁻¹, and nine tenths below 95, in a spectrum that reaches 3606 and whose widest gap runs from 973 to 3555. Half is carried by free paths of over 7.3 nm, in modes that hold 1.3% of the heat capacity. Half is carried by phonons that are faster than 1.9 km/s, and half by those that live longer than 3.5 ps. These medians follow whichever modes still carry the heat, so more scattering can raise them.", "By frequency, in steps of 20 cm⁻¹ from zero, the shares of the heat are 16, 35, 23, 12, 6, 0, 0, 1, 2 and 2%, with 4% above 200. By branch, counted from the lowest at each wavevector, the first 6 carry 25, 31, 25, 5, 4 and 2%, and the other 12 together 8%.", "These are the 8 modes with the largest shares of the heat on this mesh of 1,950 wavevectors, each with its number of equivalent wavevectors, its frequency, speed and lifetime, and their joint share: branch 2 at q = (1/15, 0, 1/13), ×4, 15 cm⁻¹, 1.8 km/s, 60 ps, 3.2%; branch 3 at q = (0, 0, 1/13), ×2, 21 cm⁻¹, 3.3 km/s, 27 ps, 3.0%; branch 3 at q = (0, 1/5, 1/13), ×4, 30 cm⁻¹, 3.5 km/s, 14 ps, 3.0%; branch 2 at q = (0, 1/5, 0), ×2, 13 cm⁻¹, 2.0 km/s, 69 ps, 2.9%; branch 3 at q = (1/15, 0, 0), ×2, 20 cm⁻¹, 3.7 km/s, 22 ps, 2.6%; branch 1 at q = (0, 0, 1/13), ×2, 13 cm⁻¹, 2.1 km/s, 43 ps, 2.0%; branch 3 at q = (0, 1/5, 0), ×2, 21 cm⁻¹, 3.3 km/s, 15 ps, 1.7%; branch 3 at q = (1/15, 1/5, 1/13), ×8, 35 cm⁻¹, 3.4 km/s, 4.4 ps, 1.5%. The modes nearest Γ also stand for the longer waves that the mesh misses, so their shares, and those of the lowest frequencies, depend on the mesh. The four-phonon rates are sampled at random, so the lifetime and share of a mode that is scattered mostly that way can be far off.", "It would be 41% higher without four-phonon scattering, the same with one isotope of each element, and 1% lower by relaxation times, which treat every collision as resisting the flow. Tunnelling between modes gives 40% of it, or 0.57 W/(m K), which is left out of the shares of the heat above. Our own correction for the longest sound waves, which phono3py's mesh samples poorly, gives 7% of the conductivity. In grains of 100 nm, whose walls scatter every phonon, it is 1.28 W/(m K), or 90% as much. That includes 0.57 W/(m K) of tunnelling, which was calculated again with the walls' scattering added to the modes' widths. Of the heat in those grains, tunnelling aside, half is carried below 46 cm⁻¹ and nine tenths below 124, and the lowest three branches carry 77%. With tunnelling, the conductivity within such a grain is 0.90 W/(m K) along a, 1.38 along b and 1.57 along c. Tunnelling isn't calculated again for the mean values without four-phonon scattering and with one isotope of each element, but is held at 0.57 W/(m K).", "By the fitted force constants, the lowest optical mode at Γ is 59 cm⁻¹, moving the atoms mostly along a, with 75% of its kinetic energy on Rb and 25% on O; and the lowest mode of the waves that double the cell, at the zone-boundary point q = (1, 0, 0) ≡ (0, 1, 0), is 36 cm⁻¹, moving the atoms mostly along a, with 76% of its kinetic energy on Rb and 24% on O. Under 40 cm⁻¹ the fit can be off by tens of cm⁻¹, and can hide a weak instability. A mode can be low because its atoms are heavy, so these shares needn't show which atom is held most loosely.", "At 300 K its phonons are strongly damped. Heat then also shifts their frequencies, which is left out, and can change the value by a third or more. The widths and the four-phonon share may be too high, and the conductivity too low, since the crystal has stiff bonds, with phonons up to 3606 cm⁻¹, and where such bonds swing, as in a molecular ion, this method can overstate four-phonon scattering. Hydrogen's zero-point motion is large, and its effect on the force constants is left out. In our test, r²SCAN gave LiH 1.5 times its measured conductivity, and NaH 3 times a pressed pellet's.", "A separate calculation of its harmonic spectrum, by frozen waves, found no imaginary mode at its own wavevectors."]}, "run_times": {"this_property": ["Drawing of randomly displaced supercells: 2 s on 4 vCPUs (Intel Xeon).", "r²SCAN single point, 248 runs: from 4 s (18 atoms, 9 k-points) to 18 s (30 atoms, 18 k-points) on 4 vCPUs (AMD EPYC), summing to 37 min.", "r²SCAN DFPT permittivity and Born charges with their ground state (6 atoms, 120 k-points, further k-points of its own for the field's response): 15 s on 4 vCPUs (AMD EPYC).", "phono3py and FourPhonon, phonon Boltzmann transport with three-phonon scattering and randomly sampled four-phonon processes, after a fit of force constants to given forces (6 atoms, 1,950 three-phonon q-points): 3.8 min on 16 vCPUs (AMD EPYC).", "Together these used 3.5 vCPU-hours."]}}